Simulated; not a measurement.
{"material": "amorphous La₀.₇Ga₀.₃O₁.₅ on GaN", "family": "amorphous insulators on GaN and silicon carbide", "design": {"channel": "GaN", "host": "La", "guest": "Ga", "share": 0.3, "nitrogen": 0}, "what": "one cell of amorphous La₀.₇Ga₀.₃O₁.₅", "formula": "Ga12La28O60", "method": "Quenched from the melt with the learned potential PET-MAD, which also gave the vibrations, and relaxed with its cell in r²SCAN (our DFT code). The gap with vibrations is from one snapshot, so its difference from the gap at rest is noisy. A gap is at Γ. It passes over one filled level for every 20 anions, and up to as many empty ones that are spread over fewer than ten atoms. The optical permittivity is from r²SCAN in VASP.", "check_against_measurements": {"summary": "Barriers for holes were compared with 18 photoemission values from three groups, mostly of simple oxides on GaN. A change of insulator within one group's values was 0.63 eV off, against 1.03 eV for predicting no change, but among the metal oxides alone it was hardly better than predicting no change. Barriers for electrons failed the same check (1.6 eV off, no better than no change), and oxynitrides, the interface's own dipole and the other properties are unchecked.", "properties": {"barrier for holes": {"bar": "missed, with an error in a change of 0.63 eV, where 0.5 was allowed and predicting no change gives 1.03", "least_change_taken_as_resolved": "0.65 eV"}}, "failed": {"barrier for electrons": "an error in a change of 1.63 eV, against a bar of 0.50 and 1.60 for predicting no change"}}, "known_limit": "Against 12 measured cases on GaN and SiC, ten of this method's conduction edges were within about 0.8 eV, as often high as low. MgO's was about 3 eV too low, and that of an oxide of Al and Ti 1.5 eV too high. So a change in the barrier for electrons between insulators was no better than predicting none.", "caveats": ["By our own rule, a cell is partly crystallised if its cations' strongest Bragg peak is over half a perfect crystal's. Glassy ones have 0.15 to 0.4 of it, and some lie between.", "The hybrid's gaps of these glasses can miss those of real films by about 2 eV either way. Silica's is 9.9 eV against a measured 8.9 (Afanas'ev and Stesmans, 2000), and MgO's barriers on GaN are 2.3 eV for holes and 0.1 for electrons, against a measured 1.2 and 2.8 (Supardan and colleagues, 2019)."], "quench_ps": 14.7, "partly_crystallised": false, "density_g_cm3": 5.802, "optical_permittivity_zz": 3.923, "gap_ev": {"r2scan": 3.775, "hse06": 4.772, "dielectric_dependent_pbe0": 5.548, "dielectric_dependent_pbe0_with_vibrations": 5.332}, "cations": {"Ga": {"anions_around": 4.167, "median_bond_angstrom": 1.867}, "La": {"anions_around": 6.607, "median_bond_angstrom": 2.482}}, "largest_force_left_ev_angstrom": 0.05, "structure_from_learned_potential": {"lattice_angstrom": [[11.711, 0.0, 0.0], [0.0, 11.711, 0.0], [0.0, 0.0, 11.711]], "sites_fractional": [["Ga", 0.0229, 0.9914, 0.072], ["O", 0.4889, 0.7418, 0.3563], ["O", 0.4461, 0.9558, 0.0245], ["La", 0.1702, 0.7873, 0.6443], ["Ga", 0.6935, 0.4269, 0.2224], ["La", 0.6839, 0.0756, 0.4039], ["La", 0.8282, 0.6827, 0.0874], ["La", 0.4196, 0.9811, 0.646], ["O", 0.0829, 0.5885, 0.1968], ["O", 0.8942, 0.0065, 0.3516], ["O", 0.2411, 0.6436, 0.7677], ["La", 0.6235, 0.8125, 0.889], ["O", 0.2457, 0.1368, 0.3347], ["La", 0.7675, 0.1335, 0.0765], ["O", 0.8548, 0.7581, 0.2834], ["La", 0.4294, 0.2948, 0.7528], ["La", 0.1652, 0.1836, 0.134], ["O", 0.6243, 0.7341, 0.0875], ["Ga", 0.2388, 0.636, 0.2017], ["La", 0.1958, 0.4709, 0.6754], ["O", 0.8151, 0.7544, 0.907], ["O", 0.8488, 0.5002, 0.9752], ["La", 0.6991, 0.6687, 0.4008], ["O", 0.2211, 0.7309, 0.3326], ["La", 0.019, 0.6597, 0.3723], ["Ga", 0.1415, 0.6167, 0.8921], ["O", 0.0697, 0.3092, 0.6414], ["O", 0.3067, 0.9042, 0.4865], ["La", 0.7182, 0.1275, 0.7506], ["Ga", 0.5257, 0.0755, 0.9604], ["Ga", 0.9455, 0.4609, 0.5496], ["O", 0.5034, 0.1468, 0.3542], ["La", 0.472, 0.6144, 0.7188], ["O", 0.9356, 0.1525, 0.7348], ["Ga", 0.9407, 0.2132, 0.5782], ["Ga", 0.2272, 0.3795, 0.9644], ["O", 0.8568, 0.4247, 0.6812], ["La", 0.9623, 0.328, 0.8439], ["O", 0.6271, 0.3118, 0.7129], ["O", 0.0527, 0.8254, 0.472], ["La", 0.1455, 0.1128, 0.7212], ["O", 0.6738, 0.0142, 0.9295], ["O", 0.7907, 0.1586, 0.552], ["O", 0.3311, 0.1591, 0.5837], ["O", 0.467, 0.4551, 0.869], ["La", 0.956, 0.4116, 0.1518], ["La", 0.1369, 0.2939, 0.4309], ["O", 0.5861, 0.4454, 0.105], ["O", 0.0586, 0.952, 0.6851], ["O", 0.9151, 0.3317, 0.4664], ["O", 0.0802, 0.3353, 0.0097], ["O", 0.3346, 0.6632, 0.5463], ["La", 0.4623, 0.3031, 0.1976], ["O", 0.238, 0.5343, 0.9878], ["O", 0.5948, 0.5608, 0.5409], ["La", 0.1511, 0.9641, 0.363], ["Ga", 0.3478, 0.7638, 0.4258], ["O", 0.8488, 0.5761, 0.4951], ["O", 0.0552, 0.115, 0.5117], ["O", 0.6009, 0.4118, 0.3502], ["O", 0.3292, 0.7408, 0.1154], ["O", 0.6855, 0.9645, 0.228], ["O", 0.1004, 0.0061, 0.9323], ["O", 0.0932, 0.7564, 0.9375], ["O", 0.4422, 0.7269, 0.8959], ["O", 0.7807, 0.9232, 0.7153], ["La", 0.5115, 0.8557, 0.1867], ["O", 0.7977, 0.5427, 0.2377], ["Ga", 0.3705, 0.1801, 0.4297], ["Ga", 0.8369, 0.9095, 0.2461], ["O", 0.2737, 0.9268, 0.7601], ["La", 0.6657, 0.4186, 0.913], ["O", 0.9788, 0.7447, 0.7036], ["La", 0.8569, 0.6112, 0.7702], ["O", 0.4878, 0.1057, 0.8092], ["O", 0.9676, 0.1379, 0.0926], ["O", 0.0889, 0.5122, 0.5057], ["La", 0.2746, 0.8594, 0.954], ["O", 0.3173, 0.298, 0.0652], ["O", 0.0814, 0.3092, 0.2538], ["La", 0.6982, 0.3923, 0.5483], ["O", 0.5601, 0.1902, 0.0616], ["O", 0.0459, 0.5152, 0.8165], ["O", 0.8943, 0.9031, 0.0938], ["O", 0.2311, 0.3146, 0.8191], ["La", 0.9527, 0.8853, 0.8442], ["O", 0.6021, 0.0277, 0.5798], ["O", 0.3443, 0.3333, 0.3927], ["Ga", 0.6649, 0.8836, 0.6154], ["O", 0.3858, 0.4393, 0.6241], ["O", 0.3543, 0.5271, 0.2266], ["La", 0.9161, 0.9445, 0.5474], ["O", 0.7792, 0.3002, 0.1877], ["O", 0.7313, 0.8519, 0.4789], ["O", 0.1451, 0.9733, 0.1678], ["La", 0.4231, 0.5108, 0.4269], ["O", 0.6567, 0.5984, 0.8111], ["O", 0.548, 0.8138, 0.6887], ["La", 0.4386, 0.5822, 0.0352], ["O", 0.7832, 0.2499, 0.9078]]}, "structure_after_r2scan": {"lattice_angstrom": [[11.721, 0.158, 0.055], [0.158, 12.012, 0.171], [0.055, 0.171, 11.564]], "sites_fractional": [["Ga", 0.0323, 0.99, 0.0655], ["O", 0.4964, 0.7632, 0.347], ["O", 0.4619, 0.9412, 0.0187], ["La", 0.1716, 0.7925, 0.6553], ["Ga", 0.6832, 0.4223, 0.2284], ["La", 0.6737, 0.0947, 0.4064], ["La", 0.8274, 0.6827, 0.0935], ["La", 0.4189, 0.9815, 0.6424], ["O", 0.0702, 0.5938, 0.2086], ["O", 0.9567, 0.9834, 0.3328], ["O", 0.2522, 0.6323, 0.759], ["La", 0.6184, 0.8113, 0.8908], ["O", 0.2344, 0.1278, 0.3346], ["La", 0.7722, 0.1429, 0.0775], ["O", 0.8544, 0.7591, 0.2866], ["La", 0.4291, 0.2943, 0.7605], ["La", 0.155, 0.1853, 0.143], ["O", 0.6396, 0.7565, 0.0967], ["Ga", 0.2246, 0.6367, 0.2062], ["La", 0.197, 0.4707, 0.6714], ["O", 0.8121, 0.751, 0.9074], ["O", 0.8471, 0.5026, 0.9834], ["La", 0.6994, 0.6806, 0.4079], ["O", 0.2242, 0.7402, 0.3274], ["La", 0.0178, 0.6649, 0.3903], ["Ga", 0.1479, 0.6174, 0.8844], ["O", 0.0529, 0.3268, 0.6417], ["O", 0.3115, 0.8918, 0.4928], ["La", 0.7185, 0.1318, 0.7528], ["Ga", 0.5336, 0.0675, 0.9617], ["Ga", 0.9481, 0.4563, 0.5613], ["O", 0.4884, 0.1198, 0.3498], ["La", 0.4731, 0.6133, 0.715], ["O", 0.9299, 0.1623, 0.7414], ["Ga", 0.9322, 0.2197, 0.5847], ["Ga", 0.2179, 0.3753, 0.9651], ["O", 0.8476, 0.4295, 0.6936], ["La", 0.9594, 0.3339, 0.8453], ["O", 0.6227, 0.3092, 0.7088], ["O", 0.0641, 0.8241, 0.481], ["La", 0.1409, 0.1056, 0.7281], ["O", 0.6853, 0.0164, 0.9342], ["O", 0.7901, 0.1593, 0.5482], ["O", 0.3214, 0.1525, 0.5831], ["O", 0.4684, 0.4549, 0.8675], ["La", 0.951, 0.4241, 0.1586], ["La", 0.1322, 0.2904, 0.4359], ["O", 0.5744, 0.4394, 0.1097], ["O", 0.0552, 0.9535, 0.6851], ["O", 0.8995, 0.3407, 0.474], ["O", 0.0717, 0.3382, 0.017], ["O", 0.3424, 0.649, 0.533], ["La", 0.4586, 0.29, 0.1955], ["O", 0.2309, 0.5244, 0.985], ["O", 0.5928, 0.5575, 0.5227], ["La", 0.1619, 0.9442, 0.3475], ["Ga", 0.3553, 0.7591, 0.4218], ["O", 0.856, 0.5844, 0.5112], ["O", 0.0485, 0.1274, 0.524], ["O", 0.5966, 0.369, 0.3545], ["O", 0.2933, 0.723, 0.0926], ["O", 0.7189, 0.9868, 0.2348], ["O", 0.0945, 0.0074, 0.918], ["O", 0.1074, 0.7616, 0.9079], ["O", 0.4481, 0.7194, 0.8946], ["O", 0.7851, 0.9333, 0.7121], ["La", 0.5448, 0.8872, 0.1955], ["O", 0.7671, 0.5469, 0.2512], ["Ga", 0.3585, 0.1673, 0.4262], ["Ga", 0.8601, 0.9087, 0.2441], ["O", 0.2752, 0.9326, 0.7615], ["La", 0.6679, 0.4271, 0.9114], ["O", 0.9738, 0.7515, 0.6979], ["La", 0.8577, 0.6175, 0.7631], ["O", 0.4904, 0.1062, 0.8132], ["O", 0.9699, 0.1285, 0.0916], ["O", 0.0889, 0.5045, 0.4989], ["La", 0.2706, 0.8693, 0.964], ["O", 0.31, 0.2917, 0.0657], ["O", 0.0666, 0.3068, 0.2609], ["La", 0.7006, 0.3936, 0.5469], ["O", 0.5552, 0.1659, 0.0782], ["O", 0.047, 0.5228, 0.8127], ["O", 0.9151, 0.8922, 0.0893], ["O", 0.2248, 0.3145, 0.819], ["La", 0.945, 0.8837, 0.8451], ["O", 0.601, 0.0372, 0.5825], ["O", 0.3398, 0.318, 0.3848], ["Ga", 0.6708, 0.8959, 0.6137], ["O", 0.3861, 0.4296, 0.6208], ["O", 0.344, 0.5336, 0.2359], ["La", 0.9249, 0.9532, 0.5393], ["O", 0.7816, 0.3089, 0.1826], ["O", 0.7359, 0.8695, 0.4731], ["O", 0.1694, 0.9725, 0.143], ["La", 0.4217, 0.4929, 0.4244], ["O", 0.6567, 0.5988, 0.8048], ["O", 0.5561, 0.8172, 0.6817], ["La", 0.4223, 0.579, 0.0351], ["O", 0.7778, 0.2568, 0.9091]]}, "run_times": ["r²SCAN and HSE06 on the channel's crystal in our DFT code (4 atoms): 11 s on 16 vCPUs (Intel Xeon).", "melt, quench and vibrations of the glass with PET-MAD, 6 runs (100 atoms): 1,603 to 2,159 s each on 4 vCPUs (AMD EPYC).", "r²SCAN relaxation of the glass in our DFT code, 6 runs (100 atoms): 119 to 457 s each on 16 vCPUs (AMD EPYC, Intel Xeon).", "levels of the glass in our DFT code, once with HSE06 and twice with dielectric-dependent PBE0, 6 runs (100 atoms): 349 to 1,596 s each on 16 vCPUs (AMD EPYC, Intel Xeon).", "melt and quench of the insulator on the channel with PET-MAD, 10 runs (277 atoms): 1,409 to 2,857 s each on 16 vCPUs (AMD EPYC).", "r²SCAN relaxation of the stack in our DFT code, 10 runs (367 atoms): 384 to 1,024 s each on 16 vCPUs (AMD EPYC, Intel Xeon)."]}